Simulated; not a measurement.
{"formula": "Cd2ZnSe2S", "space_group": "Cmc2_1", "property": "point defect", "of": {"defect": "Se on S's site"}, "method": {"name": "r²SCAN+rVV10 supercell at one k-point, searched from several starting structures in PBEsol, corrected for its size, and set against HSE06's band edges", "program": "VASP 6.6.1, with our DFT code for the band edges and the permittivity, and pydefect 0.10.1 for the correction"}, "notes": ["Charges from +2 to −2 were calculated, in a supercell of 48 atoms whose images lie 9.8 Å apart. There, at one mean-value k-point, away from Γ, VASP relaxed 15 defect structures with PBEsol, and then, with r²SCAN+rVV10, the best at each charge that the defect held. A relaxation stops, often at its first step in the second functional, once it is predicted to gain under 4 meV more in the first or 8 meV in the second, and that gain is counted. One that runs out of steps may have up to 50 meV left. The size correction (after Kumagai and Oba) uses a static permittivity of 9.2 to 9.8 by axis.", "An electron that might trap itself beside it wasn't sought. Only the nearest neighbours are listed, so longer bonds may be left out.", "The remaining notes are on the crystal's structure and ground state.", "The gap in r²SCAN+rVV10 is typically 20 to 30% too narrow, by our tests."], "caution": "Some of these results are doubtful; see the notes after them.", "structure": {"cell": {"a": 12.505, "b": 7.166, "c": 6.708}, "sites": [["Cd", "8b", 0.1588, 0.1754, 0], ["Zn", "4a", 0, 0.3515, 0.4833], ["Se", "8b", 0.1557, 0.1793, 0.6059], ["S", "4a", 0, 0.3563, 0.1348]], "relaxed_in": "r²SCAN+rVV10", "starting_structure": "a calculated one from the Alexandria database"}, "values": {"host_band_gap_eV": 2.03, "stable_charges": [0], "transition_levels": [], "formation_energy_with_fermi_level_at_valence_band_top_eV": {"0": -0.13}, "formation_energy_with_fermi_level_in_mid_gap_eV": -0.13, "growth_for_these_energies": {"favours_the_defect": "most", "chemical_potentials_from_elements_at_0_K_eV": {"Se": 0.0, "S": -0.29}, "in_equilibrium_with": ["the phases into which the crystal would decompose, in its place", "solid ZnS from the Materials Project", "solid ZnSe from the Materials Project"]}, "opposite_growth": {"chemical_potentials_from_elements_at_0_K_eV": {"Se": 0.0, "S": -0.12}, "in_equilibrium_with": ["the phases into which the crystal would decompose, in its place", "solid CdSe from the Materials Project", "solid CdS from the Materials Project"], "adds_to_formation_energy_eV": 0.17}}, "ground_state": {"method": "r²SCAN+rVV10", "program": "our DFT code", "energy_above_hull_meV_per_atom": 22, "magnetic_order": "none"}, "notes_on_the_results": {"notes": ["Its formation energy is below zero at every Fermi level, so either the crystal takes up this defect in bulk, or a competing phase that would limit it isn't listed.", "Aligned by the mean electrostatic potential, HSE06's valence-band top lies 0.32 eV below r²SCAN+rVV10's, and its conduction-band bottom 0.25 eV above r²SCAN+rVV10's, whose gap is 1.46 eV with the supercell's settings. Unless it is said below, a deep level stays put while those edges move, so its depth changes by that edge's shift.", "The defect is neutral at every Fermi level, with no level in the gap.", "At a charge of 0, it has 2 Zn at 2.43 Å and 2 Cd at 2.62 Å, where S had 2 Zn at 2.33 Å and 2 Cd at 2.54 Å.", "These energies put the crystal 22 meV per atom above its competing phases of other formulas, which is within the functional's error, so it is taken as level with them, which narrows the chemical potentials' range or fixes them."], "on_the_method": {"known_error": "This sort of defect wasn't checked systematically, but donors' levels deeper than 0.1 eV were 0.4 eV from measured ones on average, and anion vacancies' 0.6 eV; formation energies were 0.5 eV off for Schottky and Frenkel pairs, nearly all in halides, and a like calculation of neutral oxygen vacancies was 0.8 eV off."}}, "run_times": {"this_property": ["Our DFT code, r²SCAN single point, 2 runs (12 atoms): 9 s (36 k-points) and 20 s (128 k-points) on 4 vCPUs (AMD EPYC).", "Our DFT code, r²SCAN single point with band energies, 3 runs (12 atoms, 36 k-points): from 10 s (bands at 4 k-points) to 27 s (bands at 57 k-points) on 4 vCPUs (AMD EPYC), summing to 47 s.", "Our DFT code, HSE06 single point (12 atoms, 36 k-points): 69 s on 16 vCPUs (AMD EPYC).", "Our DFT code, r²SCAN single point with band energies (12 atoms, 64 k-points, bands at 4 k-points): 20 s on 4 vCPUs (AMD EPYC).", "Our DFT code, r²SCAN DFPT Γ-point phonons, permittivity and Born charges with their ground state (12 atoms, 72 k-points, 6×6×6 k-mesh for the density and further k-points of its own for the field's response): 2.7 min on 16 vCPUs (AMD EPYC).", "pydefect, finite-size charge corrections, 12 runs: 2 to 3 s each on 4 vCPUs, summing to 27 s.", "Its runs, timed or not, include those on the perfect crystal, and any on an element, but not those behind its hull of competing phases."]}}